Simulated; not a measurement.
{"material": "Fm-3m NdSe(100) on P6₃/mmc V₂AlC(0001)", "family": "joints between two conductors", "design": {"substrate": "V2AlC", "film": "NdSe", "fit": 1}, "method": "One abrupt interface between two stoichiometric slabs in vacuum, at 0 K, with the film strained to the substrate. Indices are on the axes of each space group's standard setting. Each crystal was relaxed beforehand in r²SCAN+rVV10 in VASP. The learned potential PET-MAD ranked its faces and endings, and with D3 chose the arrangement, and but for magnetic metals and some other magnets set the film's thinning and inner displacements and each slab's far face, which DFT holds as they are. r²SCAN+rVV10 in our DFT code (PAW, 480 eV, dipole correction) relaxed up to 6 Å on each side of the interface, and the same atoms of each slab alone, for up to three pairs of endings. The values are those of the pair with the highest work of separation less the cost of its two cuts, which is the potential's less what the bare slabs gain in DFT.", "check_against_measurements": {"summary": "The works were compared with published values for 30 pairs. The 6 pairs of solid elements, whose values rest on estimated surface energies, were 0.27 J/m² off (root mean square), but the 24 of a metal on a carbide, nitride or boride, mostly measured as liquid drops and then raised by 28% (the median by which the solid metals' calculated surface energies exceed their liquids' measured surface tensions), were 1.3 J/m² too high on average, and their differences hardly beat predicting none (1.15 against 1.26 J/m²). The work functions of 41 faces, nearly all of elements, were 0.31 eV off, and 0.11 eV too low on average. Works between other compounds, and the distance, are unchecked. About a fifth of the library was added after this comparison: most of its magnets, ordered alloys and semimetals, every crystal of over 24 atoms, and those with Pr, Nd or a noble gas.", "properties": {"work of separation": {"bar": "missed, with an error in a change of 1.18 J/m², against a bar of 0.45 and 1.44 for predicting no change", "least_change_taken_as_resolved": "1.45 J/m²"}, "contact potential": {"bar": "missed, with an error in a change of 0.41 eV, against a bar of 0.30 and 0.82 for predicting no change", "least_change_taken_as_resolved": "0.45 eV"}}}, "warnings": ["The 4f electrons of Nd are held in the core, as for a trivalent atom, by pslibrary's PAW files with an added f projector that was set by agreement with VASP.", "Nothing tests how far the two crystals would react in time, or whether this interface could be grown. Other faces, endings or oxygen contents can give very different values."], "substrate": {"formula": "V2AlC", "space_group": "P6_3/mmc", "lattice_lengths_A": [2.88, 2.88, 13.097], "face": "(0001)", "cells_in_the_ending": 1, "outer_planes_before_relaxing": "V, C at 1.1 Å, V at 2.3 Å", "on_the_relaxed_bare_face": "each element's outermost atom lies at a depth of 0.0 Å for V, 1.0 Å for C and 4.4 Å for Al", "bare_work_function_eV": 4.91}, "film": {"formula": "NdSe", "space_group": "Fm-3m", "lattice_lengths_A": [5.956, 5.956, 5.956], "face": "(100)", "cells_in_the_ending": 1, "outer_planes_before_relaxing": "NdSe, NdSe at 3.0 Å", "on_the_relaxed_bare_face": "each element's outermost atom lies at a depth of 0.0 Å for Se and 0.4 Å for Nd", "note": "The lattice lengths are the unstrained crystal's, and the bare levels the strained film's.", "bare_work_function_eV": 2.53}, "fit": "5 cells of NdSe(100) on 12 of V₂AlC(0001), with [001] along [11-20], in 86.2 Å² and 136 atoms; the film is strained by +0.5% and −3.3% in the plane and +0.5% along its normal", "values": {"work_of_separation_J_per_m2": 2.24, "shortest_distance_across_A": 2.6, "contact_potential_eV": -2.38}, "standard_errors": {}, "definitions": {"work_of_separation_J_per_m2": "The energy to part the interface into two relaxed slabs, with the film still strained.", "shortest_distance_across_A": "The shortest distance between an atom of the substrate and one of the film.", "contact_potential_eV": "The film's work function less the substrate's, on the bare faces that join."}, "search": ["the learned potential PET-MAD, with D3's dispersion, relaxed 32 placings of 2 pairs of endings, and has a work of separation of 2.46 J/m² for this one", "V₂AlC ends, before relaxing and in one cell of its face, in V, C at 1.1 Å, V at 2.3 Å", "NdSe ends, before relaxing and in one cell of its face, in NdSe, NdSe at 3.0 Å", "the potential has no spin, and was given La in place of Nd"], "other_endings": ["in the same DFT with V₂AlC ending in Al, V at 2.1 Å, which ranks 0.83 J/m² behind: contact potential −1.72 eV and work of separation 1.44 J/m², with a bare work function of 4.26 eV for V₂AlC and Nd–Al nearest across (its joined cell's furthest atom, of Nd, moved 0.59 Å)"], "bonding": "shortest distance across 2.60 Å (Se–V, the film's atom first); contacts within 1.17 times their covalent radii and 0.7 Å of both atoms' shortest: Se–V 11.6 per nm² at 2.60–2.74 Å, Nd–V 11.6 per nm² at 2.76–3.21 Å", "structure": {"cell_A": [[5.759, 0.0, 0.0], [-2.88, 14.964, 0.0], [0.0, 0.0, 38.4]], "symbols": "Al V C V Al V C V Al V C V Al V C V Al V C V Al V C V Al V C V Al V C V Al V C V Al V C V Al V C V Al V C V Al V C V Al V C V Al V C V Al V C V Al V C V Al V C V Al V C V Al V C V Al V C V Al V C V Al V C V Al V C V Nd Se Nd Se Nd Se Nd Se Nd Se Nd Se Nd Se Nd Se Nd Se Nd Se Nd Se Nd Se Nd Se Nd Se Nd Se Nd Se Nd Se Nd Se Nd Se Nd Se", "substrate_atoms": 96, "positions_from_the_learned_potential_A": [[0.0, 1.67, 7.69], [1.44, 0.83, 9.9], [0.0, 0.0, 11.02], [0.0, 1.67, 12.15], [1.44, 0.83, 14.3], [0.04, 1.67, 16.45], [-2.84, 14.95, 17.55], [1.44, 0.79, 18.81], [2.88, 1.67, 7.69], [4.32, 0.83, 9.9], [2.88, 0.0, 11.02], [2.88, 1.67, 12.15], [4.32, 0.83, 14.3], [2.84, 1.67, 16.45], [-0.03, 14.95, 17.56], [4.32, 0.8, 18.52], [1.44, 4.16, 7.69], [2.88, 3.33, 9.9], [1.44, 2.5, 11.02], [1.44, 4.16, 12.15], [2.88, 3.33, 14.3], [1.44, 4.16, 16.51], [1.44, 2.47, 17.64], [2.93, 3.29, 18.71], [0.0, 6.65, 7.69], [1.44, 5.82, 9.9], [0.0, 4.99, 11.02], [0.0, 6.65, 12.15], [1.44, 5.82, 14.3], [0.02, 6.66, 16.5], [0.03, 4.98, 17.63], [1.44, 5.85, 18.82], [-1.44, 9.15, 7.69], [0.0, 8.31, 9.9], [-1.44, 7.49, 11.02], [-1.44, 9.15, 12.15], [0.0, 8.31, 14.3], [-1.44, 9.13, 16.45], [-1.44, 7.48, 17.61], [-0.03, 8.36, 18.74], [4.32, 4.16, 7.69], [0.0, 3.33, 9.9], [4.32, 2.5, 11.02], [4.32, 4.16, 12.15], [0.0, 3.33, 14.3], [4.32, 4.17, 16.45], [4.32, 2.49, 17.52], [-0.04, 3.29, 18.71], [2.88, 6.65, 7.69], [4.32, 5.82, 9.9], [2.88, 4.99, 11.02], [2.88, 6.65, 12.15], [4.32, 5.82, 14.3], [2.86, 6.66, 16.5], [2.86, 4.98, 17.64], [4.32, 5.78, 18.63], [1.44, 9.15, 7.69], [2.88, 8.31, 9.9], [1.44, 7.49, 11.02], [1.44, 9.15, 12.15], [2.88, 8.31, 14.3], [1.44, 9.11, 16.49], [1.44, 7.5, 17.69], [2.92, 8.36, 18.74], [0.0, 11.64, 7.69], [1.44, 10.81, 9.9], [0.0, 9.98, 11.02], [0.0, 11.64, 12.15], [1.44, 10.81, 14.3], [-0.01, 11.62, 16.42], [0.01, 9.98, 17.58], [1.44, 10.89, 18.65], [-1.44, 14.14, 7.69], [0.0, 13.3, 9.9], [-1.44, 12.47, 11.02], [-1.44, 14.13, 12.15], [0.0, 13.3, 14.3], [-1.44, 14.13, 16.44], [-1.44, 12.47, 17.56], [0.05, 13.28, 18.65], [2.88, 11.64, 7.69], [-1.44, 10.81, 9.9], [2.88, 9.98, 11.02], [2.88, 11.64, 12.15], [-1.44, 10.81, 14.3], [2.89, 11.62, 16.42], [2.87, 9.98, 17.58], [-1.44, 10.8, 18.65], [1.44, 14.14, 7.69], [2.88, 13.3, 9.9], [1.44, 12.47, 11.02], [1.44, 14.13, 12.15], [2.88, 13.3, 14.3], [1.44, 14.13, 16.41], [1.44, 12.47, 17.48], [2.84, 13.28, 18.65], [-1.44, 9.55, 30.36], [1.44, 9.55, 30.71], [1.44, 9.55, 27.48], [-1.44, 9.55, 27.44], [-1.44, 9.57, 24.4], [1.44, 9.55, 24.48], [1.44, 9.55, 21.49], [-1.44, 9.45, 20.77], [1.44, 0.58, 30.36], [4.32, 0.58, 30.71], [4.32, 0.57, 27.48], [1.44, 0.57, 27.44], [1.44, 0.57, 24.45], [4.32, 0.57, 24.29], [4.32, 0.67, 21.11], [1.44, 0.57, 21.46], [1.44, 12.55, 30.36], [-1.44, 12.55, 30.71], [-1.44, 12.54, 27.48], [1.44, 12.54, 27.44], [1.44, 12.52, 24.39], [-1.44, 12.55, 24.44], [-1.44, 12.53, 21.43], [1.44, 12.55, 20.77], [1.44, 6.56, 30.36], [4.32, 6.56, 30.71], [4.32, 6.56, 27.48], [1.44, 6.56, 27.44], [1.45, 6.57, 24.4], [4.32, 6.56, 24.48], [4.33, 6.63, 21.49], [1.45, 6.52, 21.34], [4.32, 3.57, 30.36], [1.44, 3.57, 30.71], [1.44, 3.57, 27.48], [4.32, 3.56, 27.44], [4.32, 3.58, 24.41], [1.44, 3.56, 24.49], [1.44, 3.56, 21.49], [4.32, 3.72, 20.84]], "relaxed_positions_A": [[0.0, 1.67, 7.69], [1.44, 0.83, 9.9], [0.0, 0.0, 11.02], [0.0, 1.67, 12.15], [1.44, 0.83, 14.3], [0.04, 1.67, 16.46], [-2.85, 14.95, 17.57], [1.44, 0.82, 18.82], [2.88, 1.67, 7.69], [4.32, 0.83, 9.9], [2.88, 0.0, 11.02], [2.88, 1.67, 12.15], [4.32, 0.83, 14.3], [2.84, 1.67, 16.46], [-0.03, 14.95, 17.57], [4.32, 0.81, 18.53], [1.44, 4.16, 7.69], [2.88, 3.33, 9.9], [1.44, 2.5, 11.02], [1.44, 4.16, 12.15], [2.88, 3.33, 14.3], [1.44, 4.15, 16.51], [1.44, 2.49, 17.68], [2.94, 3.32, 18.73], [0.0, 6.65, 7.69], [1.44, 5.82, 9.9], [0.0, 4.99, 11.02], [0.0, 6.65, 12.15], [1.44, 5.82, 14.3], [0.03, 6.66, 16.47], [0.03, 4.98, 17.61], [1.44, 5.85, 18.82], [-1.44, 9.15, 7.69], [0.0, 8.31, 9.9], [-1.44, 7.49, 11.02], [-1.44, 9.15, 12.15], [0.0, 8.31, 14.3], [-1.44, 9.15, 16.43], [-1.44, 7.5, 17.55], [-0.04, 8.35, 18.71], [4.32, 4.16, 7.69], [0.0, 3.33, 9.9], [4.32, 2.5, 11.02], [4.32, 4.16, 12.15], [0.0, 3.33, 14.3], [4.32, 4.16, 16.45], [4.32, 2.5, 17.53], [-0.06, 3.32, 18.73], [2.88, 6.65, 7.69], [4.32, 5.82, 9.9], [2.88, 4.99, 11.02], [2.88, 6.65, 12.15], [4.32, 5.82, 14.3], [2.85, 6.66, 16.47], [2.85, 4.98, 17.61], [4.32, 5.84, 18.57], [1.44, 9.15, 7.69], [2.88, 8.31, 9.9], [1.44, 7.49, 11.02], [1.44, 9.15, 12.15], [2.88, 8.31, 14.3], [1.44, 9.14, 16.49], [1.44, 7.5, 17.67], [2.93, 8.35, 18.71], [0.0, 11.64, 7.69], [1.44, 10.81, 9.9], [0.0, 9.98, 11.02], [0.0, 11.64, 12.15], [1.44, 10.81, 14.3], [-0.02, 11.64, 16.43], [0.0, 9.99, 17.59], [1.44, 10.88, 18.66], [-1.44, 14.14, 7.69], [0.0, 13.3, 9.9], [-1.44, 12.47, 11.02], [-1.44, 14.13, 12.15], [0.0, 13.3, 14.3], [-1.44, 14.14, 16.46], [-1.44, 12.48, 17.59], [0.05, 13.29, 18.67], [2.88, 11.64, 7.69], [-1.44, 10.81, 9.9], [2.88, 9.98, 11.02], [2.88, 11.64, 12.15], [-1.44, 10.81, 14.3], [2.9, 11.64, 16.43], [2.88, 9.99, 17.59], [-1.44, 10.81, 18.66], [1.44, 14.14, 7.69], [2.88, 13.3, 9.9], [1.44, 12.47, 11.02], [1.44, 14.13, 12.15], [2.88, 13.3, 14.3], [1.44, 14.13, 16.41], [1.44, 12.48, 17.5], [2.83, 13.29, 18.67], [-1.44, 9.43, 30.16], [1.44, 9.43, 30.51], [1.44, 9.42, 27.29], [-1.44, 9.42, 27.24], [-1.44, 9.43, 24.12], [1.44, 9.43, 24.34], [1.44, 9.37, 21.37], [-1.44, 9.37, 20.83], [1.44, 0.45, 30.16], [4.32, 0.45, 30.51], [4.32, 0.45, 27.29], [1.44, 0.45, 27.24], [1.44, 0.44, 24.3], [4.32, 0.44, 24.26], [4.32, 0.5, 21.27], [1.44, 0.48, 21.42], [1.44, 12.42, 30.16], [-1.44, 12.42, 30.51], [-1.44, 12.42, 27.29], [1.44, 12.42, 27.24], [1.44, 12.39, 24.15], [-1.44, 12.41, 24.33], [-1.44, 12.45, 21.36], [1.44, 12.45, 20.85], [1.44, 6.44, 30.16], [4.32, 6.44, 30.51], [4.32, 6.43, 27.29], [1.44, 6.43, 27.24], [1.44, 6.46, 24.28], [4.32, 6.43, 24.3], [4.32, 6.46, 21.3], [1.44, 6.38, 21.39], [4.32, 3.44, 30.16], [1.44, 3.44, 30.51], [1.44, 3.44, 27.29], [4.32, 3.44, 27.24], [4.32, 3.45, 24.15], [1.44, 3.44, 24.36], [1.44, 3.45, 21.4], [4.32, 3.46, 21.07]], "largest_force_eV_per_A": 0.072}, "run_times": ["structure search with the learned potential PET-MAD and D3 (136 atoms): 188 s on 16 vCPUs (AMD EPYC).", "r²SCAN+rVV10 relaxation of a slab in our DFT code, 5 runs (40 to 136 atoms): 35 to 1,589 s each on 16 vCPUs (AMD EPYC, Intel Xeon).", "r²SCAN+rVV10 single point of a slab in our DFT code, 5 runs (40 to 136 atoms): 39 to 784 s each on 16 vCPUs (AMD EPYC, Intel Xeon)."]}